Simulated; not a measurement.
{"formula": "CuSe2O5", "space_group": "P2_1/c", "property": "band gap", "method": {"name": "HSE06, without phonons or spin–orbit coupling", "program": "dft", "known_error": "In our tests on nine magnetic oxides of copper, HSE06's gap was always wider than the measured one, by 1.4 eV on average."}, "notes": ["Excitations within a partly filled d shell can absorb light far below this gap.", "The remaining notes are on the crystal's structure and ground state.", "r²SCAN can choose the wrong magnetic order, or give one to a crystal that really has none."], "structure": {"cell": {"a": 7.03, "b": 8.84, "c": 7.572, "beta": 108.1}, "sites": [["Cu", "4e", 0.172, 0.0163, 0.204], ["Se", "4e", 0.1649, 0.6884, 0.0296], ["Se", "4e", 0.3819, 0.2049, 0.9292], ["O", "4e", 0.0259, 0.6117, 0.8293], ["O", "4e", 0.1118, 0.6249, 0.4939], ["O", "4e", 0.22, 0.1522, 0.4148], ["O", "4e", 0.392, 0.6846, 0.958], ["O", "4e", 0.3806, 0.1187, 0.1269]], "relaxed_in": "r²SCAN", "starting_structure": "a calculated one from the Open Quantum Materials Database"}, "values": {"band_gap_eV": 3.93, "gap_type": "direct", "valence_top_at": "Γ", "conduction_bottom_at": "Γ", "least_direct_gap_eV": 3.93, "sizes_of_the_largest_moments_within_atomic_spheres_μB": {"Cu": 0.77}}, "measured": ["Measured on CuSe2O5 (C2/c): ordered moment 0.52 μB (for Cu, at 6 K, by neutron diffraction, on a single crystal)."], "ground_state": {"method": "r²SCAN", "program": "dft", "energy_above_hull_meV_per_atom": 0, "band_gap_eV": 1.63, "magnetic_order": "antiferromagnetic"}, "run_times": {"this_property": ["HSE06 single point with band energies (32 atoms, 20 k-points, bands at 7 k-points, spin-polarised): 2.5 min on 32 vCPUs (Intel Xeon)."]}}